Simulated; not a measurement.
{"formula": "Gd7YO12", "space_group": "I2_12_12_1", "property": "dielectric response", "method": {"name": "r²SCAN finite displacements for the vibrations and the Born charges, by forces and Berry phases, and HSE06 perturbation theory for the electronic permittivity, at 0 K, in its magnetic order", "program": "dft", "known_error": "In our tests of this method on magnetic insulators in which HSE06 gave a value, most of them with a U, the electronic permittivity was typically 5% from the measured one (12 crystals, whose mean errors reached 10%), and the static one typically 7% (15, many measured at room temperature, whose mean errors reached 21%)."}, "notes": ["Perturbation theory here doesn't take r²SCAN with spin, so the electronic permittivity is HSE06's, on the same structure.", "The indices and the reflectance, at normal incidence, hold well below the gap and above the vibrations, and the polarisability is by Clausius and Mossotti's relation.", "Tensors have x along a and y in the plane of a and b, and a Born tensor is that of the atom at its site's listed position, with a row for each direction of the field. An element's sites are numbered in the structure's order.", "The listed frequencies are harmonic, at Γ and transverse, with each degenerate set given once. Stability away from Γ wasn't calculated.", "The static permittivity is for a cell that keeps its shape, so it leaves out any part from a piezoelectric strain.", "The remaining notes are on the crystal's structure and ground state.", "The gap in r²SCAN is typically 20 to 30% too narrow, by our tests.", "r²SCAN can choose the wrong magnetic order, or give one to a crystal that really has none."], "caution": "The crystal's structure or ground state is in some doubt; see the notes after the results.", "structure": {"cell": {"a": 10.778, "b": 10.773, "c": 10.782}, "sites": [["Gd", "4a", 0.2183, 0, 0.25], ["Gd", "4a", 0.7194, 0, 0.25], ["Gd", "4b", 0.25, 0.7814, 0], ["Gd", "4c", 0, 0.25, 0.2177], ["Gd", "4c", 0, 0.25, 0.7192], ["Gd", "8d", 0.0003, 0.0013, 0.9992], ["Y", "4b", 0.25, 0.2821, 0], ["O", "8d", 0.0988, 0.1401, 0.3707], ["O", "8d", 0.1013, 0.3574, 0.8716], ["O", "8d", 0.1293, 0.0992, 0.6412], ["O", "8d", 0.1298, 0.4003, 0.1392], ["O", "8d", 0.1407, 0.3711, 0.5994], ["O", "8d", 0.1423, 0.131, 0.098]], "relaxed_in": "r²SCAN", "starting_structure": "a guess, made by putting other elements into another crystal's structure, and relaxing or resizing it with learned potentials"}, "values": {"static_permittivity": 14.1, "electronic_permittivity": 3.67, "ionic_permittivity": 10.4, "refractive_index": 1.92, "principal_refractive_indices": [1.916, 1.916, 1.916], "birefringence": 0.0, "reflectance_below_the_gap": 0.099, "electronic_polarisability_Å3_per_formula_unit": 35.2, "static_permittivity_tensor": [[14.0, 0, 0], [0, 14.1, 0], [0, 0, 14.1]], "electronic_permittivity_tensor": [[3.67, 0, 0], [0, 3.67, 0], [0, 0, 3.67]], "born_charges_e": [{"site": "Gd1", "mean": 3.76, "tensor": [[3.61, 0, 0], [0, 3.66, 0.42], [0, 0.46, 4.01]]}, {"site": "Gd2", "mean": 3.76, "tensor": [[3.63, 0, 0], [0, 3.65, -0.34], [0, -0.38, 4.01]]}, {"site": "Gd3", "mean": 3.77, "tensor": [[4.02, 0, 0.43], [0, 3.61, 0], [0.37, 0, 3.67]]}, {"site": "Gd4", "mean": 3.75, "tensor": [[3.63, -0.37, 0], [-0.42, 4.06, 0], [0, 0, 3.57]]}, {"site": "Gd5", "mean": 3.76, "tensor": [[3.68, 0.34, 0], [0.42, 4.01, 0], [0, 0, 3.58]]}, {"site": "Gd6", "mean": 3.92, "tensor": [[3.91, -0.53, 0.46], [-0.49, 3.91, 0.53], [0.53, 0.49, 3.95]]}, {"site": "Y", "mean": 3.69, "tensor": [[3.93, 0, -0.38], [0, 3.52, 0], [-0.33, 0, 3.61]]}, {"site": "O1", "mean": -2.53, "tensor": [[-2.43, 0, -0.25], [0.06, -2.37, 0.27], [-0.21, 0.17, -2.79]]}, {"site": "O2", "mean": -2.52, "tensor": [[-2.41, -0.03, -0.22], [-0.08, -2.38, -0.3], [-0.19, -0.21, -2.79]]}, {"site": "O3", "mean": -2.54, "tensor": [[-2.8, 0.22, -0.19], [0.27, -2.44, 0.01], [-0.29, 0.06, -2.37]]}, {"site": "O4", "mean": -2.52, "tensor": [[-2.78, -0.25, -0.24], [-0.28, -2.43, 0.04], [-0.32, 0, -2.35]]}, {"site": "O5", "mean": -2.54, "tensor": [[-2.38, 0.29, 0.05], [0.19, -2.79, -0.23], [-0.01, -0.27, -2.44]]}, {"site": "O6", "mean": -2.51, "tensor": [[-2.35, -0.23, 0.04], [-0.14, -2.75, 0.17], [-0.01, 0.22, -2.43]]}], "infrared_active_frequencies_cm-1": [85, 86, 87, 95, 96, 102, 102, 103, 105, 113, 114, 115, 123, 125, 127, 132, 133, 134, 134, 139, 145, 146, 146, 167, 177, 178, 178, 179, 180, 188, 192, 198, 207, 230, 232, 234, 262, 263, 264, 286, 290, 290, 291, 294, 296, 298, 300, 300, 303, 303, 304, 324, 325, 326, 327, 329, 330, 335, 336, 337, 356, 359, 361, 369, 370, 372, 382, 382, 383, 409, 409, 410, 423, 424, 426, 437, 438, 438, 449, 450, 451, 510, 512, 513, 534, 536, 537, 569, 570, 571], "permittivity_that_each_adds": [0.02, 0.01, 0.02, 0.0, 0.0, 0.0, 0.0, 0.0, 0.0, 0.0, 0.0, 0.01, 0.02, 0.03, 0.0, 0.05, 0.01, 0.0, 0.01, 0.04, 0.02, 0.0, 0.0, 0.0, 0.0, 0.0, 0.02, 0.01, 0.01, 0.02, 0.03, 0.0, 0.02, 0.07, 0.05, 0.06, 1.63, 1.6, 1.64, 0.32, 0.28, 0.32, 0.0, 0.03, 0.06, 0.0, 0.01, 0.0, 0.31, 0.25, 0.32, 0.06, 0.04, 0.01, 0.01, 0.02, 0.03, 0.86, 0.84, 0.94, 0.0, 0.0, 0.0, 0.0, 0.0, 0.0, 0.04, 0.03, 0.04, 0.0, 0.0, 0.0, 0.02, 0.01, 0.02, 0.0, 0.0, 0.0, 0.0, 0.0, 0.0, 0.0, 0.0, 0.0, 0.03, 0.04, 0.03, 0.0, 0.0, 0.0], "other_optical_frequencies_cm-1": [80, 94, 97, 120, 145, 155, 173, 179, 198, 283, 308, 311, 327, 328, 342, 360, 361, 363, 370, 394, 415, 487, 546, 552, 554, 562, 564], "highest_polar_longitudinal_frequency_cm-1": 601}, "ground_state": {"method": "r²SCAN", "program": "dft", "energy_above_hull_meV_per_atom": 1, "magnetic_order": "ferrimagnetic", "kind_of_order_is_decided_in_this_method": false}, "notes_on_the_results": {"notes": ["Of the 10.4 that the ions add to the mean permittivity, 1.64 comes from the vibration at 264 cm⁻¹ (kinetic energy 86% O), 1.63 from that at 262 cm⁻¹ (86% O) and 1.60 from that at 263 cm⁻¹ (88% O). The polar vibrations' mean frequency, weighted by what each adds and taken over inverse squares, is 277 cm⁻¹. That leaves out those under 125 cm⁻¹, which together add only 0.07.", "The lowest optical vibration's kinetic energy is 95% Gd, and the highest one's 97% O.", "For comparison, the crystal was relaxed again and calculated wholly in PBEsol. Its volume there is 2.3% smaller. Its gap on the k-mesh is then 3.12 eV. That gives a mean electronic permittivity of 4.47 and a static one of 15.2, with the lowest vibration at 78 cm⁻¹. That relaxation, and any run in PBEsol with phonons or Berry phases, count in this record's times, but not in its values.", "The remaining notes are on the crystal's structure and ground state.", "The magnetic order is undecided, since the lowest states are too close to rank with confidence."]}, "run_times": {"this_property": ["r²SCAN finite-difference Γ-point phonons with their ground state (40 atoms, 3×3×3 k-mesh, spin-polarised): 92 min on 16 vCPUs (AMD EPYC).", "r²SCAN single point with Berry-phase polarisation, 61 runs (40 atoms, 3×3×3 k-mesh, spin-polarised): 6.5 to 18 min each on 16 vCPUs (AMD EPYC), summing to 9.1 h.", "HSE06 single point (40 atoms, 4 k-points, spin-polarised): 81 s on 16 vCPUs (AMD EPYC).", "HSE06 DFPT permittivity and Born charges with their ground state (40 atoms, 4 k-points, spin-polarised): 20 min on 32 vCPUs (AMD EPYC).", "PBEsol single point, 2 runs (40 atoms, spin-polarised): 32 s (3×3×3 k-mesh) and 61 s (72 k-points) on 16 vCPUs (AMD EPYC).", "PBEsol relaxation (40 atoms, 3×3×3 k-mesh, spin-polarised, 6 steps): 45 s on 16 vCPUs (AMD EPYC).", "PBEsol single point with band energies, 2 runs (40 atoms, 72 k-points, spin-polarised): 79 s (bands at 8 k-points) and 2.1 min (bands at 38 k-points) on 16 vCPUs (AMD EPYC).", "PBEsol DFPT Γ-point phonons, permittivity and Born charges with their ground state (40 atoms, 3×3×3 k-mesh, spin-polarised): 3.9 h on 16 vCPUs (AMD EPYC).", "Together these used 246 vCPU-hours."]}}